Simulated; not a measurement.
{"formula": "SrGa2As2", "space_group": "P2/m", "property": "large polarons", "method": {"name": "r²SCAN, by Fröhlich's model and Feynman's solution of it, from the band masses, the Born charges and the vibrations at Γ", "program": "dft", "known_error": "In our tests on six simple semiconductors and halides, the electrons' coupling lay within 20% of the value that follows from measurements in five (listed by Devreese, arXiv:cond-mat/0004497) and was half of it in CuCl (whose measured phonon we took from memory), and holes, edges of d or f bands and compounds of Pb, Bi or Po weren't tested."}, "notes": ["Spin–orbit coupling is left out. Where an edge is made of the levels of As, other than s levels, it can change that carrier's mass severalfold, and the other values change with the mass.", "Masses are in electron masses, at the polar phonons' energy from each band edge, and α is the Fröhlich coupling. The model leaves out short-range forces, which can trap a carrier whatever its α.", "Here k is in the reciprocal vectors of the cell that is given."], "caution": "Some of these results are doubtful; see the notes after them.", "structure": {"cell": {"a": 9.621, "b": 4.056, "c": 12.559, "beta": 95.84}, "sites": [["Sr", "1a", 0, 0, 0], ["Sr", "1g", 0.5, 0, 0.5], ["Sr", "2n", 0.2011, 0.5, 0.2758], ["Ga", "2m", 0.1077, 0, 0.5633], ["Ga", "2m", 0.4, 0, 0.0533], ["Ga", "2n", 0.196, 0.5, 0.8238], ["Ga", "2n", 0.3932, 0.5, 0.7198], ["As", "2m", 0.0522, 0, 0.7576], ["As", "2m", 0.4504, 0, 0.2536], ["As", "2n", 0.244, 0.5, 0.0236], ["As", "2n", 0.2594, 0.5, 0.5343]], "relaxed_in": "r²SCAN", "starting_structure": "a calculated one from the Materials Project"}, "values": {"electron_frohlich_coupling": 0.268, "electron_polaron_binding_meV": 6.5, "electron_polaron_mass_m_e": 0.14, "hole_frohlich_coupling": 0.428, "hole_polaron_binding_meV": 10, "hole_polaron_mass_m_e": 0.33, "mean_longitudinal_polar_phonon_meV": 24}, "ground_state": {"method": "r²SCAN", "program": "dft", "energy_above_hull_meV_per_atom": 0, "magnetic_order": "none"}, "notes_on_the_results": {"notes": ["ε∞ is 11.58 and ε₀ is 17.4, and 1/ε∞ − 1/ε₀, as a mean over directions, is 0.0290. The longitudinal polar modes that screen most lie between 17 and 30 meV.", "Electrons, at the zone-boundary point k = (0.5, 0, −0.5): the conductivity mass is 0.13, and α uses ⟨√m⟩² = 0.14. Summed over the polar modes, α is 0.27, and with a mean phonon of 24 meV the length √(ħ/2mω) is 33.3 Å. The polaron is bound by 6.5 meV, and its mass is 0.14. By direction and band, the masses run from about 0.096 to 0.30 or more, so one mass stands for them only roughly.", "Holes, at the zone-boundary point k = (0.5, 0, −0.5): the conductivity mass is 0.30, and α uses ⟨√m⟩² = 0.39. Summed over the polar modes, α is 0.43, and with a mean phonon of 24 meV the length √(ħ/2mω) is 20.0 Å. The polaron is bound by 10.5 meV, and its mass is 0.33. With the band's anisotropy, the coupling is taken to add to the polaron's mass as α = 0.59 would in a round band. By direction and band, the masses run from about 0.13 to 1.0 or more, so one mass stands for them only roughly.", "With so narrow a calculated gap, ε∞ and a light band's mass can be far off, and the polarons' values with them.", "The remaining notes are on the crystal's structure and ground state.", "At its size, the gap in r²SCAN is typically 20 to 40% too narrow, by our tests, and can be under half the real one."]}, "run_times": {"this_property": ["r²SCAN DFPT Γ-point phonons, permittivity and Born charges with their ground state (20 atoms, 84 k-points, further k-points of its own for the field's response): 9.8 min on 16 vCPUs (AMD EPYC).", "r²SCAN single point with band energies (20 atoms, 48 k-points, bands at 105 k-points): 70 s on 16 vCPUs (Intel Xeon).", "r²SCAN single point with band energies (20 atoms, 48 k-points, bands at 10 k-points): 58 s on 4 vCPUs (Intel Xeon Platinum 8488C).", "Together these used 3.0 vCPU-hours."]}}